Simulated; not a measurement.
{"material": "amorphous SiO₂/largely crystalline HfO₂ with an oxide layer of 75% Gd and 25% Dy", "family": "dipole layers between amorphous silica and largely crystalline hafnia", "design": {"dopant": "Dy", "codopant": "Gd", "share": 75}, "added_cations_1e14_per_cm2": {"Dy": 1.81, "Gd": 5.44}, "method": "Learned potentials made this structure. NEP89 quenched the two films, and PET-MAD relaxed them, and then, with every mass set to 25 u, melted the middle of the stack at 5000 K, held it at 3200 K for 4.5 ps, cooled it to 1400 K in 9 ps and then to 100 K, and relaxed it. r²SCAN in VASP at 420 eV (PAW, Γ point, dipole correction) then relaxed it for up to 12 steps, towards 0.12 eV/Å. Atoms tagged 0 stayed where the potentials put them, and those tagged 2 moved as one body. A threshold shift is the vacuum step of a blank, which is the same stack with a layer of HfO₂, less this stack's. The learned potential is poor for open 4f shells, so it melted Y in place of Dy, and only the DFT relaxation tells the two apart. There Dy is trivalent, with its 4f electrons held in the core, so their levels are left out of the gap. The learned potential is poor for open 4f shells, so it melted Y in place of Gd, and only the DFT relaxation tells the two apart. There Gd is trivalent, with its 4f electrons held in the core, so their levels are left out of the gap. Our DFT code has no PAW file of Eu, Gd or Yb with 4f in the core, so VASP calculated these cells. The undoped ones are our DFT code's.", "check_against_measurements": "This method missed its check: for six elements, differences between mean shifts were 0.32 V off, where 0.25 was allowed and predicting no change gives 0.44. That supports a large change's direction, and not its size. The other quantities are unchecked. Measured with Dy alone, in other stacks: about −0.25 V from a 1 nm cap, of which an unknown share reached the interface (Van Elshocht et al., Journal of Vacuum Science and Technology B 27, 209, 2009). Measured with Gd alone, in other stacks: about −0.35 V from a cap of unknown dose, though +0.11 V without the gate's silicon overlayer (Caraveo-Frescas et al., Applied Physics Letters, 2012).", "limits": "There is no silicon channel, gate metal or fixed charge, and the layer was put at the interface by hand. The potentials have no explicit long-range electrostatics. PET-MAD's energies favour large dipoles more than r²SCAN's do, so it probably exaggerates differences between layers. The slab's free faces can set its gap. The melt's height is fixed by an assumed volume for each oxide, which the added thickness mostly repeats.", "note": "This is one small glass. Its step scatters from glass to glass by 0.6 to 1.2 V, depending on the layer, so only the mean of many is a prediction. A state's shares are of its weight inside VASP's PAW spheres, and another division would give other shares.", "caution": "Some of these results are doubtful; see the notes after them.", "zero_of_the_shifts": "The blank only adds HfO₂ to HfO₂, which should shift nothing, yet its vacuum step lies 0.26 ± 0.05 V from that of the stack with no layer, for an unknown cause. So the zero of these shifts is unsure by about that much, and those from the blank were mostly more negative than the measured ones.", "threshold_shift_of_all_cells_V": {"mean": -0.475, "standard_error": 0.069, "cells": 128, "mean_from_the_stack_with_no_layer": -0.21}, "r2SCAN": {"vacuum_step_hafnia_less_silica_eV": -2.103, "slab_gap_eV": 3.776, "highest_filled_state_shares": {"Si": 0.0, "O": 0.91, "Hf": 0.03, "Gd": 0.03, "Dy": 0.03}, "lowest_empty_state_shares": {"Si": 0.0, "O": 0.15, "Hf": 0.85, "Gd": 0.0, "Dy": 0.0}, "threshold_shift_V": 0.698, "largest_force_left_eV_per_angstrom": 0.297, "dopants": {"Dy": {"effective_coordination_number": 5.54, "oxygen_bond_angstrom": 2.293, "share_of_its_oxygens_on_Si": 0.15, "share_of_its_oxygens_on_Hf": 0.69}, "Gd": {"effective_coordination_number": 5.08, "oxygen_bond_angstrom": 2.284, "share_of_its_oxygens_on_Si": 0.25, "share_of_its_oxygens_on_Hf": 0.71}}, "Si_O_Si_bridges": 45, "oxygens_on_one_Si": 6, "O_O_bonds": 0}, "structure_from_the_learned_potentials": {"cell_angstrom": [10.5, 10.5, 29.0], "elements": "Si O Si O O Si Si O Si O O O O Si O Si O O O O Si O Si O O Si Si Si O O O O Si O O Si O O O Si O O O Si O Si O O O O O O O Si Si O O O O O O O Si Si Si O Si O O Si O O O Hf O O O Hf Hf O Hf O O O O O O O O O O Hf O O O Hf O O O Hf O O O O O Hf O O O Hf O Hf O Hf Hf O Hf O O O O O Hf Hf O Hf Hf O O O Hf O Hf Hf O O Hf O O O Hf O Hf Hf O O O Gd O Gd O O Gd O O O O Gd O Gd O Gd Dy Dy", "tags": "00001100011011111111101000011110101011010100110101001100111000000000110012211121221212212221111111212211222122122122121112221111221221122122211111111111111111111111", "positions_angstrom": [[4.75, 7.036, 8.548], [2.42, 5.132, 5.802], [0.911, 1.338, 6.067], [9.968, 1.146, 5.298], [8.294, 0.551, 11.868], [7.279, 5.607, 9.17], [4.015, 5.354, 6.179], [6.361, 6.863, 8.758], [9.177, 10.267, 5.731], [10.222, 8.04, 9.849], [5.61, 0.95, 11.85], [8.077, 5.046, 7.9], [1.953, 3.392, 12.268], [4.312, 0.463, 10.943], [6.276, 4.497, 9.823], [0.817, 8.611, 10.969], [2.832, 4.821, 10.348], [6.538, 5.444, 12.272], [4.53, 0.96, 9.388], [1.935, 8.759, 9.687], [1.585, 4.714, 9.317], [4.184, 5.686, 7.788], [5.05, 7.962, 11.355], [8.884, 2.545, 8.012], [4.571, 6.675, 5.391], [6.017, 2.934, 6.154], [1.333, 4.062, 6.395], [7.04, 1.375, 11.268], [8.334, 6.897, 13.142], [7.205, 2.942, 11.682], [4.515, 9.383, 10.924], [9.097, 10.41, 7.371], [0.368, 3.61, 11.821], [2.568, 8.235, 5.41], [2.96, 0.869, 11.628], [8.727, 3.839, 7.039], [0.239, 9.933, 11.77], [7.064, 1.177, 9.644], [7.56, 3.459, 5.95], [7.634, 6.631, 11.734], [10.188, 4.301, 6.402], [4.633, 3.71, 11.789], [1.618, 2.688, 5.561], [0.97, 7.788, 8.763], [1.282, 6.207, 8.789], [9.824, 0.696, 11.367], [4.386, 8.223, 7.487], [10.449, 2.024, 12.049], [6.209, 0.022, 7.406], [9.841, 0.795, 9.779], [0.701, 8.116, 7.229], [10.209, 9.089, 5.21], [0.394, 4.024, 10.227], [3.172, 4.417, 11.884], [6.171, 10.5, 5.776], [0.667, 1.459, 7.666], [8.293, 6.022, 10.389], [4.723, 7.65, 12.924], [4.344, 7.082, 10.134], [5.818, 1.536, 5.315], [7.659, 10.104, 5.201], [1.819, 3.884, 7.917], [4.148, 8.184, 5.865], [5.887, 1.155, 8.516], [1.2, 8.951, 5.924], [4.926, 4.071, 5.762], [9.696, 1.158, 8.257], [5.078, 9.391, 5.275], [10.144, 4.588, 12.823], [6.134, 4.116, 11.39], [1.77, 10.483, 5.936], [5.759, 2.565, 7.725], [6.793, 7.749, 20.228], [4.283, 2.448, 23.375], [0.283, 9.451, 21.787], [6.871, 4.147, 20.133], [6.456, 2.528, 17.932], [5.526, 9.274, 19.636], [6.949, 7.697, 22.272], [9.091, 9.644, 17.099], [4.286, 5.946, 23.374], [3.14, 0.698, 23.797], [6.364, 0.688, 19.996], [5.582, 7.696, 23.745], [1.45, 4.119, 20.201], [0.285, 5.95, 21.787], [5.534, 9.45, 21.788], [7.908, 7.138, 15.771], [0.33, 4.197, 23.742], [8.059, 2.447, 21.983], [8.062, 5.948, 21.982], [2.805, 4.014, 18.602], [3.601, 6.789, 15.702], [1.307, 2.515, 17.972], [3.668, 2.129, 19.206], [5.822, 5.992, 19.684], [1.376, 0.682, 20.022], [9.257, 2.211, 17.726], [8.39, 4.198, 23.795], [0.35, 5.965, 19.651], [5.531, 2.449, 21.788], [3.142, 7.698, 23.796], [4.418, 4.499, 19.635], [1.384, 7.78, 20.143], [0.28, 2.446, 21.784], [9.535, 2.446, 23.371], [3.139, 4.198, 23.799], [3.16, 5.455, 13.137], [5.581, 4.197, 23.744], [9.538, 9.447, 23.375], [4.556, 7.331, 18.967], [9.534, 5.946, 23.372], [0.333, 0.699, 23.744], [0.173, 3.014, 16.204], [1.698, 4.198, 22.271], [2.812, 9.449, 21.985], [0.177, 9.443, 19.538], [5.534, 5.947, 21.787], [7.095, 6.105, 18.137], [9.372, 0.513, 19.603], [3.8, 3.873, 16.935], [8.392, 0.7, 23.799], [4.285, 9.448, 23.374], [6.948, 0.698, 22.273], [0.658, 7.578, 15.158], [7.795, 0.669, 17.616], [8.051, 7.873, 17.556], [6.688, 9.332, 17.983], [2.809, 2.449, 21.986], [2.812, 5.947, 21.985], [5.531, 2.6, 19.709], [5.582, 0.699, 23.746], [1.698, 0.697, 22.27], [3.391, 4.688, 15.099], [3.737, 0.888, 16.575], [8.06, 9.448, 21.991], [1.7, 7.698, 22.27], [3.763, 9.689, 18.883], [8.391, 7.695, 23.798], [0.332, 7.699, 23.743], [6.948, 4.198, 22.27], [9.647, 4.336, 19.24], [2.717, 0.687, 18.153], [10.431, 2.302, 19.565], [2.158, 9.823, 14.409], [7.067, 1.024, 15.924], [1.318, 9.569, 17.764], [2.583, 7.78, 13.81], [9.165, 4.331, 15.972], [7.993, 4.15, 17.803], [0.396, 1.421, 15.118], [3.599, 2.766, 14.429], [9.864, 5.945, 14.507], [5.522, 4.64, 15.064], [1.803, 5.824, 18.246], [1.334, 7.622, 12.088], [1.356, 4.406, 15.459], [6.188, 6.499, 14.39], [9.643, 7.547, 18.88], [5.223, 2.288, 15.856], [6.686, 7.876, 11.303], [0.375, 9.666, 15.64], [2.194, 1.356, 13.546], [2.897, 7.668, 17.657]]}, "structure_after_r2SCAN": {"cell_angstrom": [10.5, 10.5, 29.0], "elements": "Si O Si O O Si Si O Si O O O O Si O Si O O O O Si O Si O O Si Si Si O O O O Si O O Si O O O Si O O O Si O Si O O O O O O O Si Si O O O O O O O Si Si Si O Si O O Si O O O Hf O O O Hf Hf O Hf O O O O O O O O O O Hf O O O Hf O O O Hf O O O O O Hf O O O Hf O Hf O Hf Hf O Hf O O O O O Hf Hf O Hf Hf O O O Hf O Hf Hf O O Hf O O O Hf O Hf Hf O O O Gd O Gd O O Gd O O O O Gd O Gd O Gd Dy Dy", "tags": "00001100011011111111101000011110101011010100110101001100111000000000110012211121221212212221111111212211222122122122121112221111221221122122211111111111111111111111", "positions_angstrom": [[4.75, 7.036, 8.548], [2.42, 5.132, 5.802], [0.911, 1.338, 6.067], [9.968, 1.146, 5.298], [8.245, 0.573, 11.902], [7.307, 5.629, 9.151], [4.015, 5.354, 6.179], [6.361, 6.863, 8.758], [9.177, 10.267, 5.731], [10.132, 8.034, 9.756], [5.556, 0.981, 11.863], [8.077, 5.046, 7.9], [1.986, 3.322, 12.138], [4.286, 0.469, 10.91], [6.36, 4.494, 9.823], [0.626, 8.483, 11.004], [2.83, 4.827, 10.266], [6.629, 5.537, 12.238], [4.51, 0.994, 9.374], [1.883, 8.649, 9.851], [1.564, 4.718, 9.278], [4.184, 5.686, 7.788], [5.121, 8.0, 11.276], [8.884, 2.545, 8.012], [4.571, 6.675, 5.391], [6.017, 2.934, 6.154], [1.333, 4.062, 6.395], [6.999, 1.408, 11.293], [8.537, 7.082, 12.942], [7.196, 2.959, 11.765], [4.571, 9.403, 10.821], [9.097, 10.41, 7.371], [0.4, 3.515, 11.725], [2.568, 8.235, 5.41], [2.912, 0.765, 11.615], [8.727, 3.839, 7.039], [0.075, 9.816, 11.805], [7.037, 1.211, 9.674], [7.56, 3.459, 5.95], [7.705, 6.731, 11.652], [10.188, 4.301, 6.402], [4.683, 3.778, 11.682], [1.618, 2.688, 5.561], [0.97, 7.788, 8.763], [1.253, 6.208, 8.762], [9.767, 0.635, 11.346], [4.386, 8.223, 7.487], [10.484, 1.946, 11.942], [6.209, 0.022, 7.406], [9.8, 0.71, 9.762], [0.701, 8.116, 7.229], [10.209, 9.089, 5.21], [0.377, 4.007, 10.164], [3.187, 4.375, 11.769], [6.171, 10.5, 5.776], [0.667, 1.459, 7.666], [8.344, 6.063, 10.331], [4.805, 7.696, 12.84], [4.358, 7.07, 10.137], [5.818, 1.536, 5.315], [7.659, 10.104, 5.201], [1.819, 3.884, 7.917], [4.148, 8.184, 5.865], [5.887, 1.155, 8.516], [1.2, 8.951, 5.924], [4.926, 4.071, 5.762], [9.696, 1.158, 8.257], [5.078, 9.391, 5.275], [10.155, 4.432, 12.772], [6.199, 4.182, 11.392], [1.77, 10.483, 5.936], [5.759, 2.565, 7.725], [6.614, 7.687, 19.574], [4.099, 2.424, 22.761], [0.099, 9.428, 21.173], [6.632, 4.155, 19.527], [6.355, 2.42, 17.445], [5.249, 9.217, 19.053], [6.765, 7.674, 21.658], [9.052, 9.552, 17.206], [4.101, 5.923, 22.76], [2.956, 0.675, 23.183], [6.187, 0.658, 19.409], [5.398, 7.673, 23.131], [1.284, 4.047, 19.627], [0.101, 5.926, 21.173], [5.349, 9.427, 21.174], [8.087, 7.243, 15.559], [0.146, 4.174, 23.128], [7.875, 2.424, 21.37], [7.877, 5.925, 21.368], [2.593, 3.946, 17.992], [3.799, 6.721, 15.406], [1.147, 2.463, 17.45], [3.468, 2.03, 18.625], [5.475, 5.945, 19.091], [1.178, 0.643, 19.423], [9.119, 2.184, 17.244], [8.205, 4.175, 23.181], [0.214, 5.918, 19.101], [5.346, 2.426, 21.174], [2.957, 7.675, 23.182], [4.13, 4.431, 19.174], [1.207, 7.796, 19.502], [0.096, 2.423, 21.17], [9.35, 2.423, 22.757], [2.954, 4.175, 23.186], [3.139, 5.468, 12.968], [5.396, 4.174, 23.13], [9.353, 9.424, 22.761], [4.233, 7.363, 18.575], [9.35, 5.923, 22.758], [0.149, 0.676, 23.13], [-0.014, 2.924, 15.75], [1.514, 4.175, 21.657], [2.627, 9.426, 21.371], [-0.074, 9.491, 18.931], [5.349, 5.924, 21.173], [6.649, 6.086, 17.462], [9.152, 0.629, 19.241], [3.939, 3.75, 16.606], [8.207, 0.676, 23.185], [4.101, 9.425, 22.76], [6.764, 0.675, 21.659], [0.927, 7.436, 15.228], [7.643, 0.64, 17.396], [7.828, 7.806, 17.379], [6.472, 9.318, 17.481], [2.624, 2.426, 21.372], [2.628, 5.924, 21.371], [5.282, 2.588, 19.129], [5.397, 0.676, 23.132], [1.513, 0.674, 21.656], [3.456, 4.614, 14.853], [3.459, 0.967, 15.828], [7.876, 9.425, 21.377], [1.516, 7.675, 21.656], [3.61, 9.712, 18.123], [8.207, 7.672, 23.184], [0.148, 7.676, 23.129], [6.763, 4.175, 21.656], [9.484, 4.33, 18.703], [2.515, 0.691, 17.478], [10.276, 2.327, 19.05], [1.985, 9.707, 14.199], [7.13, 0.782, 15.583], [1.114, 9.624, 17.218], [2.643, 7.736, 13.579], [9.103, 4.355, 15.534], [7.788, 4.163, 17.286], [0.292, 1.284, 14.776], [3.728, 2.86, 14.001], [9.955, 6.016, 14.249], [5.638, 4.526, 14.847], [1.685, 5.767, 17.731], [0.966, 7.439, 12.168], [1.481, 4.176, 15.341], [6.102, 6.528, 14.438], [9.392, 7.343, 18.544], [5.335, 2.162, 15.342], [6.746, 7.955, 11.198], [0.066, 9.509, 15.174], [2.275, 1.298, 13.573], [2.557, 7.698, 17.127]]}, "notes_on_the_results": {"known_limit": "Where our DFT code holds a lanthanide's 4f shell in the core, it uses pslibrary's PAW files with an added f projector. That projector was set by agreement with VASP, so a repeat in VASP isn't wholly independent. "}, "run_times": ["melt and quench of 2 cells with the learned potential PET-MAD, 64 runs (164 atoms): 1,963 to 4,196 s each on 4 vCPUs (AMD EPYC, Intel Xeon).", "r²SCAN relaxation in VASP, 128 runs (164 atoms): 984 to 3,728 s each on 16 vCPUs (AMD EPYC, Intel Xeon).", "HSE06 single point in VASP, 4 runs (164 atoms): 1,331 to 1,927 s each on 16 vCPUs (AMD EPYC, Intel Xeon)."]}